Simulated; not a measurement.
{"formula": "Tl2VBr5Cl", "space_group": "I4mm", "property": "magnetic ordering temperature, exchange couplings and magnons", "method": {"name": "r²SCAN+U+rVV10 (U = 1 eV on V) fit to collinear orders' energies, with a classical Monte Carlo", "program": "The DFT code and UppASD 6.0.2", "known_error": "On oxides and fluorides with a U it was mostly too low, and came within a quarter of the measured ordering temperature for 7 of 9 in our first test but only 1 of 11 in a second, where it gave 0.1 to 2 times the measured one, and it was far too high for a ferromagnetic iodide."}, "notes": ["These values belong to the calculated collinear order, which may well not be the real one, and another order would have others.", "The couplings are from the energies of collinear orders, with the relaxed crystal held. 12 runs were made, in cells of up to 36 atoms. The k-meshes have 16 to 36 points.", "The Curie–Weiss temperature is much rougher than an ordering temperature, and can have the wrong sign where couplings compete.", "A coupling's neighbours are the number of such pairs that an atom of its first site has, on average.", "With the same couplings, quantum spins S would have mean-field and Curie–Weiss temperatures (S + 1)/S times as large as these classical ones.", "With a U the couplings and magnons may still be too strong. Classical spins order too low, which can hide that in the temperature.", "The values leave out spin–orbit coupling.", "The remaining notes are on the crystal's structure and ground state.", "In our tests on five chlorides and bromides, the gap in r²SCAN with a U was up to 1.5 eV too narrow.", "r²SCAN+U+rVV10 can choose the wrong magnetic order, or give one to a crystal that really has none.", "A U can give moments to a compound with one d electron that really has none, as it does the metal SrVO₃, and VO₂, whose ions really pair."], "caution": "Some of these results are doubtful; see the notes after them.", "structure": {"cell": {"a": 7.41, "c": 9.347}, "sites": [["Tl", "4b", 0, 0.5, 0], ["V", "2a", 0, 0, 0.2532], ["Br", "2a", 0, 0, 0.9959], ["Br", "8c", 0.2397, 0.2397, 0.25], ["Cl", "2a", 0, 0, 0.493]], "relaxed_in": "r²SCAN+U+rVV10 (U = 1 eV on V)", "starting_structure": "a calculated one from the Alexandria database"}, "values": {"neel_temperature_K": 1.6, "mean_field_temperature_K": 3.8, "curie_weiss_temperature_K": -3.1, "model_keeps_the_order": true, "magnon_bandwidth_meV": 2.2, "fastest_magnon_speed_km_per_s": 1.6, "mean_spins_with_what_they_induce_μB": {"V": 1.0}, "chief_couplings": [{"pair": "V–V", "distance_Å": 7.02, "neighbours": 8, "spins": "half opposed", "J_meV": 0.02}, {"pair": "V–V", "distance_Å": 7.41, "neighbours": 4, "spins": "opposed", "J_meV": -0.25}]}, "ground_state": {"method": "r²SCAN+U+rVV10", "program": "dft", "energy_above_hull_meV_per_atom": 23, "magnetic_order": "antiferromagnetic", "kind_of_order_is_decided_in_this_method": false}, "notes_on_the_results": {"notes": ["They are fitted to E = −Σ J e·e over pairs of unit vectors, so a positive J favours parallel spins. There are 3 couplings, out to 9.3 Å, which take in those of longer bonds. Of the couplings, 1 is too small to tell from none, and taken as none. The fit misses the energies by 0.02 meV per spin, where those energies span 1.1 meV per spin. So large a misfit could hide weak couplings that matter, so the results are rough.", "All of one atom's couplings add up to: V +0.99 meV. In such a sum each counts as positive where it favours this order. In the model, parallel spins lie 0.90 meV per spin above this order, with the structure held.", "In the model this order is stable against every small turn, so no spiral, canting or other order lies lower.", "In one direction its order has next to no stiffness, since its layers or chains are hardly coupled or since couplings cancel, and a lone layer or chain of such spins never quite orders. So the Monte Carlo's figure is only an estimate: the temperature at which the order spreads across the finite sample that was simulated, or across one of its layers. Whether and where the real crystal orders would depend on its anisotropy and on quantum fluctuations, which are left out.", "The magnons are from linear spin-wave theory without anisotropy. The long waves' speed in the slowest direction couldn't be settled.", "The remaining notes are on the crystal's structure and ground state.", "The magnetic order is undecided, since the lowest states are too close to rank with confidence. The spins lie 7.0 Å or more apart and hardly couple, so they would be paramagnetic at all but the lowest temperatures.", "The gap depends on the order: in r²SCAN+U+rVV10 and on the same k-points, another state, with a net moment of 1.0 μB per formula unit, has a gap that is 0.14 eV narrower."]}, "run_times": {"this_property": ["r²SCAN+U+rVV10 single point, 10 runs (spin-polarised): from 6 s (18 atoms, 32 k-points) to 32 s (36 atoms, 16 k-points) on 16 vCPUs, summing to 2.8 min.", "r²SCAN+U+rVV10 single point, 2 runs (18 atoms, 36 k-points, spin-polarised): 32 to 42 s each on 4 vCPUs (Intel Xeon).", "UppASD, classical Heisenberg Monte Carlo temperature scan with the model's ground state and spin waves (2 spins and 12 couplings per cell, supercells of some thousands of spins): 39 s on 16 vCPUs (AMD EPYC).", "Together these used 61 vCPU-minutes."]}}